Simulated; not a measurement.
{"material": "amorphous Hf₈₆La₁₄ oxide", "family": "amorphous high-κ oxides", "design": {"base": "Hf", "second": "La", "second_percent": 14, "third": null, "third_percent": 0, "fourth": null, "fourth_percent": 0, "nitrogen": 0}, "nominal_atomic_percent": {"Hf": 29.35, "La": 4.78, "O": 65.87}, "method": "The learned potential PET-MAD-S 1.6 cooled 6 melts of about 99 atoms (starting temperature 4300 to 4500 K) at 95 to 98 K/ps, with its pressure corrected to DFT's, to 45% of their starting temperature, and then to 300 K in a few ps. r²SCAN+rVV10 then relaxed each glass's atoms and volume at 0 K. Springs kept the hot anions from pairing. So fast a quench leaves more disorder than a real glass has, and the composition may really crystallise or unmix. VASP then calculated the cells in r²SCAN+rVV10 at one k-point, without spin. A cell counts as relaxed if no force is over 0.15 eV/Å. A learned potential proposes how the ions follow a strain or a field, and directions in which it slides are pinned. That can leave one cell's modulus a fifth too high. The moduli are Voigt's averages, an upper bound. Neighbours are counted within 1.32 times the cation's usual distance to its three nearest anions, and their means are over the cations. The mean bond length averages each kind of bond's median. The formation energy is from the elements' crystals and molecules, whose runs had their own cutoff and k-meshes, with no correction. The electrons' responses are plain r²SCAN's. The spectrum is of independent electrons on a finer mesh, with the empty bands raised by HSE06's shift. Tauc's line is fitted where α is 30,000 to 200,000 per cm, and no gap is given where it ends well below the cells' lowest transitions. The index is at 633 nm, from ε∞ in a finite field, with that spectrum's dispersion.", "check_against_measurements": {"summary": "Against measurements on dense films and bulk glasses of oxides and oxynitrides, this method's mean error, and its root-mean-square error in a change, were: density 1% low and 5% (45 cases); Young's modulus 18% low and 21% (29 cases); index 1% high and 3% (34 cases); dielectric constant κ 3% low and 37% (76 cases); Tauc gap 13% low and 23% (31 cases, and 1 with no value). Over amorphous materials of all sorts, they were 1% high and 2% for 50 bond lengths, and 1% high and 13% for 53 coordination numbers. No formation energy or thermal conductivity was compared.", "properties": {"density": {"bar": "met", "least_change_taken_as_resolved": "12%"}, "Young's modulus": {"bar": "missed, with an error in a change of 21% (23% among films), against a bar of 11% and 64% for predicting no change", "least_change_taken_as_resolved": "26%"}, "refractive index": {"bar": "missed, with an error in a change of 4.1% among films, against a bar of 3.5% and 19% for predicting no change", "least_change_taken_as_resolved": "7%"}, "dielectric constant κ": {"bar": "missed, with an error in a change of 37% (45% among films), against a bar of 15% and 90% for predicting no change", "least_change_taken_as_resolved": "57%"}, "Tauc gap": {"bar": "missed, with an error in a change of 23%, against a bar of 9% and 39% for predicting no change", "least_change_taken_as_resolved": "26%"}, "mean bond length": {"bar": "missed, with an error in a change of 2.7% among films, against a bar of 2% and 22% for predicting no change", "least_change_taken_as_resolved": "4%"}, "mean coordination number": {"bar": "missed, with an error in a change of 13% (15% among films), against a bar of 10% and 69% for predicting no change", "least_change_taken_as_resolved": "17%"}}}, "density_g_per_cm3": {"mean": 8.985, "standard_error": 0.1, "cells": 6}, "youngs_modulus_gpa": {"mean": 140.829, "standard_error": 5.466, "cells": 6}, "refractive_index": {"mean": 2.074, "standard_error": 0.009, "cells": 4}, "static_dielectric_constant": {"mean": 18.468, "standard_error": 0.73, "cells": 4}, "tauc_gap_ev": {"mean": 5.585, "standard_error": 0.027, "cells": 4}, "mean_coordination": {"mean": 6.532, "standard_error": 0.094, "cells": 6}, "mean_bond_length_angstrom": {"mean": 2.167, "standard_error": 0.008, "cells": 6}, "formation_energy_ev_per_atom": {"mean": -3.755, "standard_error": 0.009, "cells": 6}, "reuss_lower_bound_on_youngs_modulus_gpa": 127.618, "neighbours": {"Hf": {"O": {"number": 6.36, "median_distance_angstrom": 2.101}}, "La": {"O": {"number": 7.607, "median_distance_angstrom": 2.514}}, "O": {"Hf": {"number": 2.839, "median_distance_angstrom": 2.101}, "La": {"number": 0.543, "median_distance_angstrom": 2.514}}}, "spectrum": {"note": "Near and below the gap it includes the defect states that so fast a quench leaves.", "photon_energy_ev": [4.6, 5.1, 5.6, 6.1, 6.6, 7.1, 7.6, 8.1, 8.6], "epsilon_2": [0.0, 0.0, 0.024, 0.412, 1.481, 3.102, 4.464, 5.04, 5.293]}, "notes_on_the_results": {"remarks": ["HSE06's highest filled and lowest empty levels at Γ, which may be a defect's, lie 5.52, 5.33, 5.58, 5.49 eV apart in the cells. It puts the six levels on each side of the gap 1.14 eV further apart, on average, than r²SCAN does.", "Tauc's line is fitted to the cells' mean r²SCAN spectrum of independent electrons, raised by that much, where α is 30,000 to 200,000 cm⁻¹. α first reaches 10,000 cm⁻¹ at 5.80 eV and 100,000 cm⁻¹ at 6.35 eV.", "The cells' own indices are 2.095, 2.081, 2.069, 2.051, and those cells' mean density is 8.943 g/cm³."]}, "run_times": ["melt and quench on the learned potential PET-MAD-S 1.6 (with VASP's single points, to correct its pressure), 5 runs (97 to 102 atoms): 3,233 to 7,321 s each on 4 vCPUs (AMD EPYC, Intel Xeon).", "r²SCAN+rVV10 relaxation in VASP, 6 runs (97 to 102 atoms): 365 to 2,176 s each on 16 vCPUs (AMD EPYC, Intel Xeon).", "r²SCAN response to a field in VASP, 4 runs (97 to 102 atoms): 1,762 to 3,338 s each on 16 vCPUs (AMD EPYC, Intel Xeon).", "r²SCAN+rVV10 force constants in VASP, 4 runs (97 to 102 atoms): 677 to 1,213 s each on 16 vCPUs (AMD EPYC, Intel Xeon).", "r²SCAN+rVV10 elastic constants in VASP, 6 runs (97 to 102 atoms): 1,070 to 2,039 s each on 16 vCPUs (AMD EPYC).", "HSE06 levels in VASP, 4 runs (97 to 102 atoms): 234 to 389 s each on 16 vCPUs (AMD EPYC, Intel Xeon).", "r²SCAN optical spectrum in VASP, 4 runs (97 to 102 atoms): 599 to 1,291 s each on 16 vCPUs (AMD EPYC, Intel Xeon).", "melt and quench on the learned potential PET-MAD-S 1.6 (100 atoms): 3,372 s on 4 vCPUs (Intel Xeon)."]}